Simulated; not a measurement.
{"material": "amorphous SiO₂/largely crystalline HfO₂ with an oxide layer of 50% Ge and 50% V, at 3.6×10¹⁴ cations/cm²", "family": "thinner and thicker dipole layers between amorphous silica and largely crystalline hafnia", "design": {"dopant": "V", "codopant": "Ge", "share": 50, "cations": 4}, "added_cations_1e14_per_cm2": {"Ge": 1.81, "V": 1.81}, "method": "Learned potentials made this structure. NEP89 quenched the two films, and PET-MAD relaxed them, and then, with every mass set to 25 u, melted the middle of the stack at 5000 K, held it at 3200 K for 4.5 ps, cooled it to 1400 K in 9 ps and then to 100 K, and relaxed it. r²SCAN at 500 eV (PAW, Γ point, dipole correction) then relaxed it for up to 12 steps, towards 0.12 eV/Å. Atoms tagged 0 stayed where the potentials put them, and those tagged 2 moved as one body. The undoped stacks' and crystalline oxides' values were calculated beforehand in the DFT code, with the same PAW files. A threshold shift is the vacuum step of a blank, which is the same stack with a layer of HfO₂, less this stack's. The blank's layer has as many cations as this one. What HSE06 adds to the blank is taken from a blank with eight. No cell was tested for whether bonds still join the silica to the hafnia.", "check_against_measurements": "At this dose the method failed its check. With La, Al and Y, mean shifts from the blank were 0.165 V off, where predicting no shift gives 0.166, though the three came out in the measured order. From the stack with no layer, which wasn't the check's zero, they were 0.05 V off. The measured values were interpolated or scaled from other doses, and the other elements and quantities are unchecked at this one. No measured shift was compared for Ge. No measured shift was compared for V.", "limits": "There is no silicon channel, gate metal or fixed charge, and the layer was put at the interface by hand. The potentials have no explicit long-range electrostatics. PET-MAD's energies favour large dipoles more than r²SCAN's do, so it probably exaggerates differences between layers. The slab's free faces can set its gap. The melt's height is fixed by an assumed volume for each oxide, which the added thickness mostly repeats.", "note": "This is one small glass. Its step scatters from glass to glass by 0.6 to 1.2 V, depending on the layer, so only the mean of many is a prediction. A state's shares are as the DFT code divides it among the atoms, and another division would give other shares.", "zero_of_the_shifts": "The blank only adds HfO₂ to HfO₂, which should shift nothing, yet its vacuum step lies 0.21 ± 0.05 V from that of the stack with no layer, for an unknown cause. So the zero of these shifts is unsure by about that much, and those from the blank were mostly more negative than the measured ones. This layer's mean shift is negative from the blank and positive from the stack with no layer, so the calculation doesn't show which way it moves a threshold.", "threshold_shift_of_all_cells_V": {"mean": -0.14, "standard_error": 0.072, "cells": 121, "mean_from_the_stack_with_no_layer": 0.063}, "r2SCAN": {"vacuum_step_hafnia_less_silica_eV": -1.955, "slab_gap_eV": 2.59, "highest_filled_state_shares": {"O": 0.95, "Si": 0.02, "Hf": 0.02, "V": 0.01, "Ge": 0.0}, "lowest_empty_state_shares": {"O": 0.26, "Si": 0.0, "Hf": 0.02, "V": 0.72, "Ge": 0.0}, "threshold_shift_V": 0.6, "largest_force_left_eV_per_angstrom": 0.047, "dopants": {"Ge": {"effective_coordination_number": 4.44, "oxygen_bond_angstrom": 1.786, "share_of_its_oxygens_on_Si": 0.25, "share_of_its_oxygens_on_Hf": 0.5}, "V": {"effective_coordination_number": 3.65, "oxygen_bond_angstrom": 1.705, "share_of_its_oxygens_on_Si": 0.0, "share_of_its_oxygens_on_Hf": 0.57}}, "Si_O_Si_bridges": 45, "oxygens_on_one_Si": 6, "O_O_bonds": 0}, "structure_from_the_learned_potentials": {"cell_angstrom": [10.5, 10.5, 28.0], "elements": "O O O O O O Si Si O Si Si O Si Si O O O Si O O O O O Si O Si O O O O O O Si O O Si Si Si O Si O O O O Si O O O Si O O Si Si Si O Si O O O Si O Si O O O Si O O O Si O O O Hf O Hf O O Hf O O O O O Hf Hf O O O O O O Hf O Hf O O O O Hf O O O O O O Hf Hf Hf Hf O O Hf O O O Hf Hf O O O Hf O O O Hf Hf Hf O Hf O O O Hf Hf O O Hf O O O O O Hf V O Ge O Ge O O V O O O O O", "tags": "0100101101011100000011111000011001011101100101010000111000100011111111112112211222121222121121121111222111121211222221222121222221211211121121111111111111111", "positions_angstrom": [[6.141, 8.973, 7.356], [8.724, 3.2, 13.354], [9.391, 1.949, 9.115], [10.166, 5.298, 6.309], [1.088, 7.633, 9.788], [6.963, 2.756, 8.468], [8.325, 3.219, 9.268], [10.193, 3.236, 14.049], [1.742, 6.793, 5.537], [4.516, 8.896, 10.568], [8.683, 5.002, 6.916], [8.55, 0.127, 11.125], [7.654, 3.904, 12.377], [2.116, 9.118, 12.711], [5.403, 3.307, 6.51], [3.148, 7.397, 7.714], [1.824, 9.548, 8.039], [3.17, 6.574, 6.31], [3.683, 3.306, 8.488], [4.172, 9.455, 9.105], [5.892, 9.628, 11.029], [6.142, 3.479, 12.743], [9.646, 6.542, 11.114], [3.77, 3.443, 10.138], [4.711, 7.292, 10.37], [0.199, 6.823, 6.06], [8.494, 9.266, 6.632], [4.538, 7.1, 5.581], [6.724, 8.22, 5.06], [2.072, 0.014, 13.511], [4.4, 2.264, 11.108], [7.877, 6.436, 6.694], [0.592, 8.653, 8.626], [2.255, 3.704, 10.664], [10.077, 9.801, 9.109], [9.012, 0.401, 9.592], [0.675, 7.084, 11.257], [7.33, 9.741, 11.783], [7.638, 0.006, 8.87], [8.062, 6.661, 11.447], [3.301, 9.511, 16.005], [3.407, 5.007, 6.561], [8.854, 4.558, 8.489], [1.678, 5.922, 11.854], [5.357, 8.448, 5.999], [7.753, 5.526, 12.567], [4.016, 9.436, 6.341], [10.237, 4.13, 15.375], [8.147, 7.855, 5.85], [7.968, 3.675, 6.23], [6.979, 1.038, 6.522], [7.304, 10.127, 7.343], [4.696, 2.745, 12.672], [5.469, 5.948, 9.904], [7.106, 0.052, 13.164], [4.506, 4.257, 7.477], [0.11, 7.644, 7.462], [5.345, 5.358, 8.39], [7.828, 8.189, 11.95], [3.329, 9.028, 7.789], [9.567, 7.525, 5.082], [6.842, 2.643, 6.858], [8.003, 3.508, 10.822], [0.146, 1.756, 14.53], [3.246, 9.172, 11.532], [5.844, 0.186, 14.183], [4.696, 4.72, 10.636], [4.892, 10.196, 17.847], [7.045, 6.256, 10.222], [2.041, 4.33, 12.159], [0.731, 8.463, 12.145], [0.759, 3.751, 12.928], [10.287, 3.658, 22.938], [1.777, 1.037, 15.228], [10.039, 6.742, 15.09], [10.285, 10.348, 21.412], [5.036, 9.23, 21.125], [6.782, 5.345, 19.256], [5.194, 6.69, 18.806], [5.035, 6.508, 20.926], [5.036, 3.979, 21.116], [6.783, 3.659, 22.935], [3.213, 2.595, 18.912], [8.535, 9.234, 21.12], [5.108, 1.513, 18.807], [6.785, 5.097, 21.406], [10.288, 6.464, 22.878], [10.283, 1.215, 22.889], [6.782, 2.684, 19.12], [1.534, 9.229, 21.121], [10.31, 5.426, 19.243], [3.271, 5.378, 19.289], [1.534, 7.756, 22.509], [2.932, 10.48, 19.207], [3.346, 3.991, 17.441], [8.536, 3.984, 21.124], [6.857, 7.982, 19.024], [10.229, 7.928, 18.991], [1.2, 0.46, 17.096], [6.821, 9.541, 17.448], [5.043, 1.258, 20.928], [8.535, 6.511, 20.923], [3.282, 8.904, 22.94], [8.485, 5.495, 17.38], [1.626, 8.402, 17.589], [2.538, 2.66, 16.123], [6.762, 4.099, 17.552], [1.535, 2.51, 22.514], [8.554, 6.828, 18.864], [5.035, 7.758, 22.512], [1.576, 5.172, 17.349], [8.409, 2.957, 17.219], [10.287, 5.095, 21.406], [3.286, 6.462, 22.882], [1.54, 6.506, 20.924], [10.284, 8.906, 22.937], [3.285, 10.343, 21.411], [10.302, 9.436, 17.584], [6.784, 6.465, 22.881], [6.786, 8.907, 22.938], [8.536, 1.263, 20.928], [1.484, 1.48, 18.858], [1.537, 3.976, 21.12], [6.851, 0.217, 19.218], [3.286, 3.656, 22.937], [3.286, 5.094, 21.407], [8.534, 7.761, 22.508], [5.037, 2.511, 22.51], [3.288, 1.214, 22.881], [8.54, 1.604, 18.782], [1.531, 1.256, 20.931], [3.588, 7.866, 18.788], [4.612, 6.779, 14.74], [6.786, 10.349, 21.413], [10.082, 4.286, 17.308], [10.329, 0.178, 19.294], [10.147, 9.337, 15.409], [8.536, 2.51, 22.515], [7.394, 7.631, 14.647], [10.443, 2.73, 18.646], [6.79, 1.216, 22.889], [8.603, 8.138, 17.033], [5.148, 2.802, 17.226], [1.568, 6.648, 18.796], [6.197, 6.662, 15.443], [4.884, 1.496, 13.746], [3.862, 8.401, 14.736], [2.502, 7.961, 13.802], [3.238, 9.316, 17.829], [4.96, 9.362, 13.818], [5.851, 7.679, 16.85], [9.109, 7.991, 15.275], [3.403, 3.766, 13.001], [8.584, 0.145, 17.416], [6.391, 0.023, 15.692], [6.691, 5.084, 15.548], [4.916, 5.314, 17.346]]}, "structure_after_r2SCAN": {"cell_angstrom": [10.5, 10.5, 28.0], "elements": "O O O O O O Si Si O Si Si O Si Si O O O Si O O O O O Si O Si O O O O O O Si O O Si Si Si O Si O O O O Si O O O Si O O Si Si Si O Si O O O Si O Si O O O Si O O O Si O O O Hf O Hf O O Hf O O O O O Hf Hf O O O O O O Hf O Hf O O O O Hf O O O O O O Hf Hf Hf Hf O O Hf O O O Hf Hf O O O Hf O O O Hf Hf Hf O Hf O O O Hf Hf O O Hf O O O O O Hf V O Ge O Ge O O V O O O O O", "tags": "0100101101011100000011111000011001011101100101010000111000100011111111112112211222121222121121121111222111121211222221222121222221211211121121111111111111111", "positions_angstrom": [[6.141, 8.973, 7.356], [8.666, 3.179, 13.333], [9.391, 1.949, 9.115], [10.166, 5.298, 6.309], [1.087, 7.617, 9.773], [6.963, 2.756, 8.468], [8.324, 3.218, 9.261], [10.14, 3.204, 14.003], [1.742, 6.793, 5.537], [4.498, 8.887, 10.565], [8.683, 5.002, 6.916], [8.532, 0.123, 11.122], [7.615, 3.902, 12.353], [2.055, 9.124, 12.657], [5.403, 3.307, 6.51], [3.148, 7.397, 7.714], [1.824, 9.548, 8.039], [3.17, 6.574, 6.31], [3.683, 3.306, 8.488], [4.172, 9.455, 9.105], [5.872, 9.615, 11.031], [6.102, 3.486, 12.718], [9.614, 6.528, 11.076], [3.745, 3.443, 10.13], [4.684, 7.284, 10.379], [0.199, 6.823, 6.06], [8.494, 9.266, 6.632], [4.538, 7.1, 5.581], [6.724, 8.22, 5.06], [2.012, 0.024, 13.445], [4.368, 2.259, 11.094], [7.877, 6.436, 6.694], [0.592, 8.653, 8.626], [2.224, 3.696, 10.644], [10.077, 9.801, 9.109], [9.01, 0.4, 9.594], [0.64, 7.068, 11.229], [7.313, 9.732, 11.774], [7.638, 0.006, 8.87], [8.038, 6.656, 11.43], [3.199, 9.499, 15.954], [3.407, 5.007, 6.561], [8.854, 4.558, 8.489], [1.627, 5.906, 11.846], [5.357, 8.448, 5.999], [7.73, 5.521, 12.553], [4.016, 9.436, 6.341], [10.189, 4.104, 15.325], [8.147, 7.855, 5.85], [7.968, 3.675, 6.23], [6.979, 1.038, 6.522], [7.304, 10.127, 7.343], [4.66, 2.751, 12.648], [5.442, 5.945, 9.903], [7.068, 0.033, 13.159], [4.506, 4.257, 7.477], [0.11, 7.644, 7.462], [5.345, 5.358, 8.39], [7.818, 8.182, 11.946], [3.329, 9.028, 7.789], [9.567, 7.525, 5.082], [6.842, 2.643, 6.858], [7.98, 3.51, 10.807], [0.071, 1.719, 14.487], [3.209, 9.161, 11.506], [5.783, 0.186, 14.142], [4.661, 4.722, 10.633], [4.791, 10.173, 17.812], [7.016, 6.255, 10.218], [1.996, 4.316, 12.137], [0.672, 8.458, 12.102], [0.713, 3.71, 12.887], [10.173, 3.668, 22.874], [1.69, 0.993, 15.187], [9.947, 6.716, 15.083], [10.171, 10.358, 21.349], [4.922, 9.24, 21.061], [6.675, 5.334, 19.188], [5.097, 6.682, 18.738], [4.921, 6.518, 20.862], [4.922, 3.988, 21.052], [6.669, 3.669, 22.872], [3.106, 2.598, 18.868], [8.421, 9.244, 21.056], [4.997, 1.508, 18.746], [6.671, 5.107, 21.342], [10.174, 6.474, 22.814], [10.169, 1.225, 22.826], [6.67, 2.675, 19.048], [1.42, 9.238, 21.057], [10.194, 5.427, 19.178], [3.163, 5.372, 19.228], [1.42, 7.766, 22.446], [2.815, 10.476, 19.143], [3.236, 3.989, 17.392], [8.422, 3.993, 21.06], [6.751, 7.976, 18.978], [10.114, 7.925, 18.945], [1.094, 0.432, 17.051], [6.722, 9.527, 17.4], [4.929, 1.267, 20.865], [8.421, 6.521, 20.859], [3.168, 8.914, 22.876], [8.375, 5.487, 17.308], [1.524, 8.392, 17.55], [2.414, 2.616, 16.11], [6.653, 4.074, 17.482], [1.421, 2.519, 22.45], [8.445, 6.815, 18.799], [4.921, 7.768, 22.449], [1.469, 5.173, 17.301], [8.309, 2.948, 17.16], [10.174, 5.105, 21.343], [3.172, 6.472, 22.818], [1.426, 6.516, 20.86], [10.17, 8.916, 22.873], [3.171, 10.353, 21.348], [10.197, 9.424, 17.536], [6.671, 6.475, 22.817], [6.672, 8.917, 22.874], [8.422, 1.273, 20.865], [1.381, 1.486, 18.789], [1.423, 3.986, 21.056], [6.747, 0.221, 19.158], [3.173, 3.666, 22.873], [3.172, 5.104, 21.343], [8.42, 7.771, 22.444], [4.923, 2.521, 22.447], [3.174, 1.224, 22.817], [8.442, 1.596, 18.717], [1.417, 1.266, 20.868], [3.492, 7.853, 18.727], [4.53, 6.783, 14.674], [6.672, 10.359, 21.35], [9.976, 4.284, 17.243], [10.221, 0.186, 19.237], [10.075, 9.32, 15.366], [8.422, 2.52, 22.451], [7.306, 7.628, 14.606], [10.341, 2.728, 18.58], [6.676, 1.226, 22.825], [8.505, 8.12, 16.974], [5.03, 2.789, 17.167], [1.464, 6.645, 18.736], [6.11, 6.64, 15.38], [4.844, 1.502, 13.72], [3.787, 8.408, 14.676], [2.417, 7.972, 13.761], [3.135, 9.307, 17.776], [4.889, 9.371, 13.776], [5.773, 7.645, 16.801], [9.025, 7.981, 15.227], [3.362, 3.765, 12.978], [8.481, 0.13, 17.368], [6.288, 0.02, 15.664], [6.583, 5.056, 15.479], [4.808, 5.303, 17.279]]}, "run_times": ["melt and quench of 2 cells with the learned potential PET-MAD, 64 runs (157 atoms): 1,964 to 4,456 s each on 4 vCPUs (AMD EPYC, Intel Xeon).", "r²SCAN relaxation, 128 runs (157 atoms): 90 to 927 s each on 16 vCPUs (AMD EPYC, Intel Xeon).", "HSE06 single point, 4 runs (157 atoms): 409 to 701 s each on 16 vCPUs (AMD EPYC)."]}